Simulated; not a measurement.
{"formula": "YCoO3", "space_group": "Pnma", "property": "infrared spectrum", "method": {"name": "r²SCAN+U (U = 2.3 eV on Co), from the harmonic vibrations at Γ and the Born charges", "program": "dft", "known_error": "In our tests of r²SCAN on 200 measured infrared and Raman lines of 41 crystals, half of the frequencies were within 1.6% and nine in ten within 7%, soft ones worst, but no intensity was compared with a measurement."}, "notes": ["By symmetry, the optical modes are 7Ag + 5B1g + 7B2g + 5B3g, seen in Raman spectra alone; 9B1u + 7B2u + 9B3u, seen in infrared spectra alone; and 8Au, seen in neither.", "The lines are at their harmonic, transverse frequencies. Stability away from Γ wasn't calculated. Intensities are areas, averaged over directions and for a mole of the formula as it's written. A relative one has the largest as 100, and is null where symmetry forbids the line. Brackets give the direction of the field that is absorbed. Only the main shares of the kinetic energy are given. A line with no motion named may still stretch bonds.", "The remaining notes are on the crystal's structure and ground state.", "A real form can lie above another if it is made at high pressure or temperature. DFT can also misrank two forms, as r²SCAN puts rutile above anatase, and hcp Co above bcc.", "In a compound of low-spin Fe, Co or Ni without moments, the gap in r²SCAN+U can be too wide as well as too narrow."], "caution": "Some of these results are doubtful; see the notes after them.", "values": {"infrared_active_lines": 25, "strongest_line_cm-1": 529, "its_intensity_km_per_mol": 637, "total_intensity_km_per_mol": 3950, "highest_polar_longitudinal_frequency_cm-1": 693, "lines": [{"frequency_cm-1": 124, "symmetry": "Au", "relative_intensity": null, "raman_active": false, "kinetic_energy": "Y 75%"}, {"frequency_cm-1": 146, "symmetry": "B2g", "relative_intensity": null, "raman_active": true, "kinetic_energy": "Y 95%"}, {"frequency_cm-1": 147, "symmetry": "Ag", "relative_intensity": null, "raman_active": true, "kinetic_energy": "Y 91%"}, {"frequency_cm-1": 166, "symmetry": "B3u (∥ a)", "relative_intensity": 4, "raman_active": false, "kinetic_energy": "Y 75%, Co 17%"}, {"frequency_cm-1": 180, "symmetry": "B1u (∥ c)", "relative_intensity": 0, "raman_active": false, "kinetic_energy": "Y 72%, Co 20%"}, {"frequency_cm-1": 191, "symmetry": "B3g", "relative_intensity": null, "raman_active": true, "kinetic_energy": "Y 97%"}, {"frequency_cm-1": 196, "symmetry": "Ag", "relative_intensity": null, "raman_active": true, "kinetic_energy": "Y 88%"}, {"frequency_cm-1": 206, "symmetry": "Au", "relative_intensity": null, "raman_active": false, "kinetic_energy": "Co 49%, O 28%, Y 23%"}, {"frequency_cm-1": 211, "symmetry": "B2u (∥ b)", "relative_intensity": 17, "raman_active": false, "kinetic_energy": "Co 41%, O 39%, Y 20%"}, {"frequency_cm-1": 213, "symmetry": "B1u (∥ c)", "relative_intensity": 36, "raman_active": false, "kinetic_energy": "Y 51%, Co 30%, O 19%"}, {"frequency_cm-1": 217, "symmetry": "B1g", "relative_intensity": null, "raman_active": true, "kinetic_energy": "Y 71%, O 29%"}, {"frequency_cm-1": 218, "symmetry": "B2u (∥ b)", "relative_intensity": 21, "raman_active": false, "kinetic_energy": "Co 53%, Y 31%, O 16%"}, {"frequency_cm-1": 226, "symmetry": "B2g", "relative_intensity": null, "raman_active": true, "kinetic_energy": "Y 96%"}, {"frequency_cm-1": 238, "symmetry": "B3u (∥ a)", "relative_intensity": 17, "raman_active": false, "kinetic_energy": "Y 49%, Co 42%"}, {"frequency_cm-1": 259, "symmetry": "Au", "relative_intensity": null, "raman_active": false, "kinetic_energy": "Co 81%, O 19%"}, {"frequency_cm-1": 282, "symmetry": "B1g", "relative_intensity": null, "raman_active": true, "kinetic_energy": "O 84%, Y 16%"}, {"frequency_cm-1": 290, "symmetry": "B3u (∥ a)", "relative_intensity": 0, "raman_active": false, "kinetic_energy": "Co 73%, O 26%"}, {"frequency_cm-1": 291, "symmetry": "Ag", "relative_intensity": null, "raman_active": true, "kinetic_energy": "O 88%"}, {"frequency_cm-1": 311, "symmetry": "Au", "relative_intensity": null, "raman_active": false, "kinetic_energy": "O 84%, Co 16%"}, {"frequency_cm-1": 321, "symmetry": "B2g", "relative_intensity": null, "raman_active": true, "kinetic_energy": "O 97%"}, {"frequency_cm-1": 326, "symmetry": "B1u (∥ c)", "relative_intensity": 23, "raman_active": false, "kinetic_energy": "Co 76%"}, {"frequency_cm-1": 337, "symmetry": "B3u (∥ a)", "relative_intensity": 4, "raman_active": false, "kinetic_energy": "Co 45%, O 32%, Y 23%"}, {"frequency_cm-1": 338, "symmetry": "B1u (∥ c)", "relative_intensity": 6, "raman_active": false, "kinetic_energy": "O 84%"}, {"frequency_cm-1": 340, "symmetry": "B3g", "relative_intensity": null, "raman_active": true, "kinetic_energy": "O 98%"}, {"frequency_cm-1": 349, "symmetry": "B2u (∥ b)", "relative_intensity": 33, "raman_active": false, "kinetic_energy": "Co 70%, O 30%"}, {"frequency_cm-1": 352, "symmetry": "Ag", "relative_intensity": null, "raman_active": true, "kinetic_energy": "O 98%"}, {"frequency_cm-1": 355, "symmetry": "B2u (∥ b)", "relative_intensity": 4, "raman_active": false, "kinetic_energy": "Co 61%, O 38%"}, {"frequency_cm-1": 362, "symmetry": "Au", "relative_intensity": null, "raman_active": false, "kinetic_energy": "Co 93%"}, {"frequency_cm-1": 378, "symmetry": "B3u (∥ a)", "relative_intensity": 5, "raman_active": false, "kinetic_energy": "O 77%, Co 19%"}, {"frequency_cm-1": 381, "symmetry": "B1u (∥ c)", "relative_intensity": 2, "raman_active": false, "kinetic_energy": "Co 67%, O 19%"}, {"frequency_cm-1": 420, "symmetry": "B2g", "relative_intensity": null, "raman_active": true, "kinetic_energy": "O 97%"}, {"frequency_cm-1": 429, "symmetry": "B3u (∥ a)", "relative_intensity": 95, "raman_active": false, "kinetic_energy": "O 70%, Co 28%"}, {"frequency_cm-1": 431, "symmetry": "Ag", "relative_intensity": null, "raman_active": true, "kinetic_energy": "O 94%"}, {"frequency_cm-1": 438, "symmetry": "B1g", "relative_intensity": null, "raman_active": true, "kinetic_energy": "O 89%"}, {"frequency_cm-1": 456, "symmetry": "B1u (∥ c)", "relative_intensity": 0, "raman_active": false, "kinetic_energy": "O 71%, Co 29%"}, {"frequency_cm-1": 502, "symmetry": "Au", "relative_intensity": null, "raman_active": false, "kinetic_energy": "O 78%, Co 20%"}, {"frequency_cm-1": 514, "symmetry": "B2g", "relative_intensity": null, "raman_active": true, "kinetic_energy": "O 98%"}, {"frequency_cm-1": 516, "symmetry": "B3g", "relative_intensity": null, "raman_active": true, "kinetic_energy": "O 99%"}, {"frequency_cm-1": 517, "symmetry": "B3u (∥ a)", "relative_intensity": 48, "raman_active": false, "kinetic_energy": "O 87%", "motion": "stretches Co–O"}, {"frequency_cm-1": 518, "symmetry": "Ag", "relative_intensity": null, "raman_active": true, "kinetic_energy": "O 99%"}, {"frequency_cm-1": 527, "symmetry": "B2u (∥ b)", "relative_intensity": 14, "raman_active": false, "kinetic_energy": "O 93%", "motion": "stretches Co–O"}, {"frequency_cm-1": 529, "symmetry": "B1u (∥ c)", "relative_intensity": 100, "raman_active": false, "kinetic_energy": "O 71%, Co 29%", "motion": "stretches Co–O"}, {"frequency_cm-1": 534, "symmetry": "B2u (∥ b)", "relative_intensity": 16, "raman_active": false, "kinetic_energy": "O 75%, Co 24%", "motion": "stretches Co–O"}, {"frequency_cm-1": 537, "symmetry": "B1u (∥ c)", "relative_intensity": 16, "raman_active": false, "kinetic_energy": "O 94%"}, {"frequency_cm-1": 543, "symmetry": "Au", "relative_intensity": null, "raman_active": false, "kinetic_energy": "O 89%", "motion": "stretches Co–O"}, {"frequency_cm-1": 556, "symmetry": "B3u (∥ a)", "relative_intensity": 25, "raman_active": false, "kinetic_energy": "O 86%", "motion": "stretches Co–O"}, {"frequency_cm-1": 559, "symmetry": "B2g", "relative_intensity": null, "raman_active": true, "kinetic_energy": "O 100%"}, {"frequency_cm-1": 572, "symmetry": "B1g", "relative_intensity": null, "raman_active": true, "kinetic_energy": "O 100%", "motion": "stretches Co–O"}, {"frequency_cm-1": 574, "symmetry": "B1u (∥ c)", "relative_intensity": 16, "raman_active": false, "kinetic_energy": "O 98%", "motion": "stretches Co–O"}, {"frequency_cm-1": 579, "symmetry": "Ag", "relative_intensity": null, "raman_active": true, "kinetic_energy": "O 100%", "motion": "stretches Co–O"}, {"frequency_cm-1": 583, "symmetry": "B2u (∥ b)", "relative_intensity": 94, "raman_active": false, "kinetic_energy": "O 85%, Co 15%", "motion": "stretches Co–O"}, {"frequency_cm-1": 585, "symmetry": "Au", "relative_intensity": null, "raman_active": false, "kinetic_energy": "O 82%, Co 18%", "motion": "stretches Co–O"}, {"frequency_cm-1": 590, "symmetry": "B3g", "relative_intensity": null, "raman_active": true, "kinetic_energy": "O 100%", "motion": "stretches Co–O"}, {"frequency_cm-1": 592, "symmetry": "B3u (∥ a)", "relative_intensity": 25, "raman_active": false, "kinetic_energy": "O 80%, Co 19%"}, {"frequency_cm-1": 653, "symmetry": "B2g", "relative_intensity": null, "raman_active": true, "kinetic_energy": "O 100%", "motion": "stretches Co–O"}, {"frequency_cm-1": 669, "symmetry": "B1g", "relative_intensity": null, "raman_active": true, "kinetic_energy": "O 99%", "motion": "stretches Co–O"}, {"frequency_cm-1": 680, "symmetry": "B3g", "relative_intensity": null, "raman_active": true, "kinetic_energy": "O 100%", "motion": "stretches Co–O"}]}, "structure": {"cell": {"a": 5.404, "b": 7.372, "c": 5.145}, "sites": [["Y", "4c", 0.0678, 0.25, 0.4825], ["Co", "4a", 0, 0, 0], ["O", "4c", 0.4737, 0.25, 0.5961], ["O", "8d", 0.2004, 0.5488, 0.6956]], "relaxed_in": "r²SCAN+U (U = 2.3 eV on Co)", "starting_structure": "a calculated one from the Materials Project"}, "ground_state": {"method": "r²SCAN+U", "program": "dft", "energy_above_hull_meV_per_atom": 17, "magnetic_order": "none"}, "notes_on_the_results": {"notes": ["The second strongest line, at 429 cm⁻¹, is 95% as strong as the strongest, so a small error could make them change places.", "The Born charges, as means over directions and each element's atoms, are 3.90 for Y, 2.79 for Co and −2.23 for O.", "The remaining notes are on the crystal's structure and ground state.", "The crystal lies 17 meV per atom above another structure of this formula, one from our own calculations in space group P2_1/m."]}, "run_times": {"this_property": ["r²SCAN+U DFPT Γ-point phonons, permittivity and Born charges with their ground state (20 atoms, 72 k-points, 288-point k-mesh for the field's response in a reduced basis): 9.1 min on 16 vCPUs (AMD EPYC)."]}}